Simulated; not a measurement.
{"formula": "Rb3Np2O5F2", "space_group": "Cmmm", "property": "Mössbauer parameters", "of": {"nucleus": "237Np"}, "method": {"name": "r²SCAN", "program": "dft", "known_error": "In our tests its isomer shifts missed 6 measured ones by 6 mm/s on average, of a range of 92."}, "notes": ["The parameters are for atoms at rest. They are calculated with harder PAW data than usual. Velocities are for the γ ray of 59.54 keV. They are calculated without the U, on the structure and in the magnetic order that r²SCAN+U gave. The coupling is eQVzz, for the ground level's tabulated quadrupole moment Q of +3886 mb (Stone, IAEA, INDC(NDS)-0833, 2021). A site's number counts its element's sites in the structure's order.", "The isomer shift is against NpAl₂, from the density at the nucleus by a straight line that is fitted to the measured shifts of 6 sites. So few sites, of which only one is in a metal, make the known error itself unsure. The one of Np(VI) was missed by 16 mm/s when it was left out of the fit. We haven't compared this nucleus's calculated couplings with measured ones.", "Spin–orbit coupling is left out, which can move the gradients at and beside Np. In our tests it moved some heavy elements' by next to nothing, and Bi's in Bi₂Se₃ by over half.", "The gradients are those of the magnetic state, whose order, uneven filling of the orbitals or slight distortion can give a site a gradient or an asymmetry that the structure's symmetry forbids.", "The remaining notes are on the crystal's structure and ground state.", "The ground state's moments on neptunium are the spins alone, without the orbital moments that spin–orbit coupling brings. The real moments on neptunium, and their order, may be quite different, or they may vanish.", "With spin–orbit coupling a gap in r²SCAN+U is usually too narrow, so it needn't be nearer the real one than the gap without.", "r²SCAN+U can choose the wrong magnetic order, or give one to a crystal that really has none.", "With a U, an order of the f orbitals can distort a crystal far more than it really does."], "caution": "The crystal's structure or ground state is in some doubt; see the notes after the results.", "structure": {"cell": {"a": 6.117, "b": 23.516, "c": 6.116}, "sites": [["Rb", "2a", 0, 0, 0], ["Rb", "2c", 0.5, 0, 0.5], ["Rb", "4i", 0, 0.1879, 0], ["Rb", "4j", 0, 0.312, 0.5], ["Np", "4i", 0, 0.4073, 0], ["Np", "4j", 0, 0.0923, 0.5], ["O", "2b", 0.5, 0, 0], ["O", "2d", 0, 0, 0.5], ["O", "16r", 0.2421, 0.4024, 0.2423], ["F", "4i", 0, 0.3064, 0], ["F", "4j", 0, 0.1921, 0.5]], "relaxed_in": "r²SCAN+U (U = 1 eV on Np)", "starting_structure": "a calculated one from the Alexandria database"}, "values": {"sites": {"Np1": {"isomer_shift_mm_per_s": -35, "quadrupole_coupling_mm_per_s": null}, "Np2": {"isomer_shift_mm_per_s": -8, "quadrupole_coupling_mm_per_s": null}}, "mean_isomer_shift_mm_per_s": -22}, "ground_state": {"method": "r²SCAN+U", "program": "dft", "energy_above_hull_meV_per_atom": 53, "magnetic_order": "antiferromagnetic", "kind_of_order_is_decided_in_this_method": false}, "notes_on_the_results": {"notes": ["At Np1 the calculation gives a quadrupole coupling eQVzz of +31.63 mm/s, from Vzz = +16.2 along b (towards a neighbouring O) and η = 0.74 to 0.76, with Vzz in 10²¹ V/m².", "At Np2 the calculation gives a quadrupole coupling eQVzz of +19.57 mm/s, from Vzz = +10.0 along b (along its bonds to F and O) and η = 0.42 to 0.47, with Vzz in 10²¹ V/m².", "No quadrupole coupling is given as a value, since the f shell may be partly filled, and this calculation can't be relied on for which of its orbitals are filled.", "No hyperfine field is given, since at Np it usually comes mostly from the 5f electrons' orbital moment, which needs spin–orbit coupling.", "The remaining notes are on the crystal's structure and ground state.", "The crystal's relaxation began in space group I4/mmm with 12 atoms in the primitive cell, and didn't keep that symmetry.", "The magnetic order is undecided, since the lowest states are too close to rank with confidence.", "The gap depends on the order: in r²SCAN+U and on the same k-points, another state, with a net moment of 1.0 μB per formula unit, has a gap that is 0.13 eV narrower.", "The electrons with a U may settle in several states, and this is the lowest that a search found in this cell."]}, "run_times": {"this_property": ["r²SCAN single point, 2 runs (24 atoms, spin-polarised): 63 s (24 k-points) and 5.0 min (96 k-points) on 16 vCPUs (Intel Xeon).", "r²SCAN single point with electric field gradients (24 atoms, 96 k-points, spin-polarised, 800 eV cutoff): 11 min on 16 vCPUs (Intel Xeon).", "Together these used 4.7 vCPU-hours."]}}